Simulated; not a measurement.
{"formula": "UZr4N5", "space_group": "I4/m", "property": "electric field gradients and quadrupole couplings", "method": {"name": "r²SCAN", "program": "dft", "known_error": "In our tests on 74 crystals, none a known magnet or with a U, 83 quadrupole couplings lay typically 10% from the measured ones, but small ones can be far off, and in four salts with nearly degenerate d orbitals Fe's Mössbauer splittings were mostly 1.6 to 3 times too large."}, "notes": ["The gradients are for atoms at rest. Vzz is the tensor's principal value of largest size. A coupling is the size of eQVzz/h, for the isotope's tabulated quadrupole moment Q (Stone, IAEA, INDC(NDS)-0833, 2021). A site's number counts its element's sites in the structure's order.", "Spin–orbit coupling is left out, which can move the gradients at and beside U. In our tests it moved some heavy elements' by next to nothing, and Bi's in Bi₂Se₃ by over half.", "The gradients are those of the magnetic state, whose order, uneven filling of the orbitals or slight distortion can give a site a gradient or an asymmetry that the structure's symmetry forbids. Where it makes a site's atoms differ, the largest is given. An NQR line leaves out the hyperfine field of that order, which would split it.", "The remaining notes are on the crystal's structure and ground state.", "A partly filled 5f shell has several states in r²SCAN, and a calculation can end in one that is up to 0.1 eV per atom above the lowest, with another gap and another ranking of the magnetic orders. In our tests, r²SCAN's volumes for metals with moments on uranium ran from 4% too small to 7% too large. In our tests against measurement, r²SCAN bound U₂N₃ too strongly, by 0.12 to 0.15 eV per atom, though it had UN's formation energy right.", "Spin–orbit coupling, which is left out, splits the 5f bands of uranium, and DFT can miss strong correlation in them, so the real states at the Fermi level may be quite different."], "caution": "Some of these results are doubtful; see the notes after them.", "values": {"sites": {"U": {"Vzz_1e21_V_per_m2": null}, "Zr": {"Vzz_1e21_V_per_m2": 1.14, "asymmetry": 0.91, "isotope": "91Zr", "quadrupole_coupling_size_MHz": 4.86, "highest_NQR_line_MHz": 1.3}, "N1": {"Vzz_1e21_V_per_m2": -2.31, "asymmetry": 0.0, "Vzz_axis": "along c (towards a neighbouring U)", "isotope": "14N", "quadrupole_coupling_size_MHz": 1.14, "highest_NQR_line_MHz": 0.858}, "N2": {"Vzz_1e21_V_per_m2": -1.6, "asymmetry": 0.14, "Vzz_axis": "at right angles to c (along its bonds to U and Zr)", "isotope": "14N", "quadrupole_coupling_size_MHz": 0.792, "highest_NQR_line_MHz": 0.621}}}, "structure": {"cell": {"a": 7.32, "c": 4.668}, "sites": [["U", "2a", 0, 0, 0], ["Zr", "8h", 0.1986, 0.4064, 0], ["N", "2b", 0, 0, 0.5], ["N", "8h", 0.1004, 0.7021, 0]], "relaxed_in": "r²SCAN", "starting_structure": "a calculated one from the Alexandria database"}, "ground_state": {"method": "r²SCAN", "program": "dft", "energy_above_hull_meV_per_atom": 27, "magnetic_order": "antiferromagnetic", "kind_of_order_is_decided_in_this_method": false}, "notes_on_the_results": {"notes": ["In 10²¹ V/m², Vzz comes out as −0.38 (asymmetry 0.00) at U. That isn't given as a value, since the f shell may be partly filled, and this calculation can't be relied on for which of its orbitals are filled.", "By Löwdin's projections, N1's p orbital along the axis of Vzz holds 1.38 electrons, and the two across it 1.36 each on average; N2's p orbital along the axis of Vzz holds 1.40 electrons, and the two across it 1.38 each on average. These counts move charge from anions to cations, so they compare only between sites with like neighbours, and to about 0.03 electron. In our tests an imbalance of under 0.2 electron followed the gradient poorly.", "At Zr, a coarser mesh of k-points may change the gradient by up to a quarter, or by 0.04 × 10²¹ V/m² where it is small.", "Where the asymmetry is near 1, Vzz's sign and axis say little.", "The remaining notes are on the crystal's structure and ground state.", "The ground state's moments on uranium are the spins alone, without the orbital moments that spin–orbit coupling brings. The real moments on uranium, and their order, may be quite different, and in many such metals they vanish.", "The magnetic order is undecided, since the lowest states are too close to rank with confidence. DFT often gives a metal weak moments that the real one lacks, so this one's may not be real."]}, "run_times": {"this_property": ["r²SCAN single point with electric field gradients, 2 runs (20 atoms, spin-polarised): 22 s (350 k-points) and 77 s (720 k-points) on 16 vCPUs.", "r²SCAN single point (20 atoms, 384 k-points, spin-polarised): 80 s on 16 vCPUs (Intel Xeon).", "Together these used 48 vCPU-minutes."]}}